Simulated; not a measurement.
{"formula": "ScHfCS", "space_group": "P-3m1", "property": "optical response and colour of a metal", "method": {"name": "r²SCAN", "program": "dft", "known_error": "In our tests on 21 metals, its reflectance near 633 nm missed the measured one by 4 percentage points in the median, but by 19 to 28 in copper, TiN and AuAl₂, and in an earlier test by 38 in VN."}, "notes": ["The spectrum is that of independent particles, without local fields or spin–orbit coupling. The free electrons' damping isn't calculated, but taken as 0.1 eV. The transitions between bands are smeared by 0.1 eV, and their lifetimes, which would smooth peaks and dips, are left out.", "A reflectance is a flat surface's at normal incidence, and the colour is that of its mirror reflection in daylight. They and ε are means over polarisations. The film is free-standing and has that mean ε, and the sunlight is AM1.5G. The sphere is far smaller than the wavelength, and a value for a range is a mean over photon energy.", "The lowest plasmon is taken as the first energy at which ε₁ rises through zero with an ε₂ under 2, or under 5 if that zero is sharp. The strongest peak of energy loss can lie far higher. Over 8 eV ε₁ often grazes zero, so the plasmon can be many eV wide, and another zero could have counted. Its energy hasn't been tested against measurement."], "values": {"unscreened_plasma_energy_of_free_electrons_eV": 3.13, "least_unscreened_plasma_energy_over_polarisations_eV": 0.75, "polarisation_of_plasmon_and_onset": "across c", "lowest_plasmon_eV": 20.16, "interband_onset_eV": null, "reflectance_percent": {"450 nm": 36, "550 nm": 33, "633 nm": 36, "650 nm": 36}, "permittivity_at_633_nm": {"ε1": 7.3, "ε2": 7.5}, "interband_ε2": {"0.5 eV": 47, "0.75 eV": 20, "1 eV": 5.0, "1.25 eV": 4.9, "1.5 eV": 7.8, "2 eV": 7.5, "3 eV": 9.4, "5 eV": 7.9}, "colour_CIELAB": {"L*": 65, "a*": 3, "b*": -2, "C*": 3}, "sunlight_absorbed_by_an_opaque_piece_percent": 56, "daylight_through_a_10_nm_film_percent": 42, "width_of_hyperbolic_range_eV": 0.5, "absorption_of_a_small_sphere_in_water_um2_per_um3": {"400 to 700 nm": 15, "700 to 1350 nm": 9.6}, "mean_interband_ε2_from_800_to_2500_nm": 15}, "structure": {"cell": {"a": 3.412, "c": 11.99}, "sites": [["Sc", "2d", "1/3", "2/3", 0.1007], ["Hf", "2d", "1/3", "2/3", 0.4002], ["C", "1a", 0, 0, 0], ["C", "1b", 0, 0, 0.5], ["S", "2d", "1/3", "2/3", 0.7467]], "relaxed_in": "r²SCAN", "starting_structure": "a calculated one from the Open Quantum Materials Database"}, "ground_state": {"method": "r²SCAN", "program": "dft", "energy_above_hull_meV_per_atom": 82, "magnetic_order": "none"}, "notes_on_the_results": {"notes": ["The free electrons' plasma energy is 3.13 eV (3.8 across c and 0.8 along c). The plasmon is given for light polarised across c, where the crystal conducts best. That polarisation's ε₁ first rises through zero at 1.41 eV, but with an ε₂ of 7.3 that is too damped to count as a plasmon. The lowest zero that is sharp, or has little loss, is the plasmon at 20.16 eV.", "Up to 8 eV, the mean ε₂ of the transitions between bands has local peaks of 53 at 0.6 eV, 11 at 2.8 eV and 10 at 6.0 eV. For light polarised across c, the ε₂ of the transitions between bands is already over 1 at 0.3 eV, the lowest energy that is looked at, so no onset is given. A clear window, in which it stays under 1 just above the plasmon, is looked for only where the plasmon lies under 5 eV.", "At 633 nm, depending on the polarisation, it reflects 33% across c and 41% along c, a contrast of 8 points.", "Between 0.5 and 5 eV, a small sphere of it in water absorbs with its most prominent peak at 1.27 eV, where its cross-section for each volume is 15 μm² per μm³ and ε is −3.4 + 6.3i for the polarisation that absorbs most. By 5 eV that cross-section has risen further, to 34. The sphere's plasmon needs ε₁ near −3.5 and a small ε₂.", "From 0.69 eV to 1.19 eV the crystal is hyperbolic: ε₁ is negative for one polarisation and positive for another, and in both larger in size than ε₂. The loss matters least at 1.00 eV, where ε is −19 + 8.0i across c and 17 + 1.8i along c. Its lower end is set by the negative ε₁, and just beyond it ε is −53 + 54i across c. Its upper end is set by the negative ε₁, and just beyond it ε is −5.9 + 6.0i across c."]}, "run_times": {"this_property": ["r²SCAN single point with independent-particle optics (8 atoms, 676 k-points, 106 bands, k·p interpolation between the k-points): 57 s on 4 vCPUs (AMD EPYC)."]}}